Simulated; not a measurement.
{"material": "GaN with La on 41.7% of the cation sites, stress-free", "series": ["GaN with 20 X on cation sites, in a cell of 48 formula units, stress-free: the element X changes", "GaN with n La on cation sites, in a cell of 48 formula units, stress-free: the number n changes"], "method": "Plane-wave PAW DFT in our DFT code, with static nuclei, in a neutral periodic cell of 48 formula units, Ga28La20N48. Structures were searched with the learned potential PET-MAD, which also proposed the steps, and relaxed on r²SCAN+rVV10's forces at the k-point (¼, ¼, ¼). Values in r²SCAN, PBEsol and LDA are each relaxed again in that functional, on its own lattice, and HSE06's are single points on the r²SCAN+rVV10 structures. Energies, gaps and charges are taken on four k-points that include Γ, after a search for lower electronic states, which also tries spin in the main method, and in the others if the gap is narrow. A gap is between the last filled and the first empty level there, a defect's included. The smooth cutoff is centred at 570 eV, or 510 eV in HSE06. The cell's size and c/a are free, and it keeps its hexagonal shape. The cations are in one fixed quasi-random arrangement. Coordinations are Hoppe's effective ones, with their weighted bond lengths. The dopants' and vacancies' sites aren't searched again in the reversed state, so it can differ in energy.", "known_errors": ["The checks against measurements give mean differences, for r²SCAN+rVV10 unless another method is named. Our marks were set beforehand. A value's is in brackets, and changes between compositions or stresses have to be within 50% of their size, with 80% going the right way.", "The polarisation, against the remanent one of AlScN, AlBN, AlYN, AlGdN, GaScN and ZnMgO films: 7% off on 15 values (mark 10%); the changes are 37% off; 6 of 6 go the right way. This met our marks.", "The steepest slope of a uniform reversal's energy against its polarisation, in stress-free cells, against alloy films' coercive fields: 4.0 times as large on 9 values (mark 50%). This missed our marks. In clamped AlScN it's 6 times. Films switch by nuclei and moving walls.", "That slope's relative changes, against those of coercive fields: the changes are 39% off; 12 of 14 go the right way. This met our marks.", "Barriers have no measured values. Other dopants weren't checked, nor the effects of vacancies.", "VASP's r²SCAN+rVV10 differs by 1% on 6 barriers (of 228 meV per formula unit on average).", "In undoped crystals, on 24 barriers (of 409 meV per formula unit on average), the differences from the RPA are 3% for r²SCAN+rVV10, 4% for r²SCAN, 8% for PBEsol, 4% for LDA and 2% for HSE06.", "The free path is searched twice, the second time harder, and the lower sound one is kept. ", "Our DFT code warns that the Berry phases' mesh is coarse, but 2×2×4 k-points changed 7 polarisations by 0.2% at most.", "Another quasi-random arrangement of the dopants changed 12 uniform barriers by 4% on average, and 19 meV per formula unit at most."], "doubts": ["Some of these results are doubtful; see the notes after them."], "starting_state": {"r²SCAN+rVV10": {"a_A": 3.519, "c_A": 5.591, "c_over_a": 1.589, "mean_u": 0.3808, "least_and_most_buckling_of_a_column_A": [0.23, 0.98], "volume_per_cation_site_A3": 29.98, "by_element": {"Ga": {"coordination": 3.8, "bond_A": 1.979, "bader_charge_e": 1.57}, "La": {"coordination": 4.0, "bond_A": 2.388, "bader_charge_e": 1.82}, "N": {"coordination": 3.0, "bond_A": 2.042, "bader_charge_e": -1.67}}}, "gap_eV": {"r²SCAN+rVV10": 1.29, "HSE06": 2.04}}, "uniform_reversal": {"by the layered hexagonal structure": {"motion": "Each buckled layer flattens, and buckles the other way.", "no_band_to_a_reversed_state": "In r²SCAN+rVV10 the reversed state stayed reversed, but distorted past our own limit of 0.40 Å rms. It ended with a mean buckling of 0.64 Å the reversed way, 1 column flat, and its atoms 0.42 Å rms sideways from their sites."}}, "notes_on_the_results": {"doubts": ["In r²SCAN, the wurtzite phase stayed polar, but distorted past our own limit of 0.40 Å rms. It ended with a mean buckling of 0.66 Å, 1 column flat, and its atoms 0.43 Å rms sideways from their sites."]}, "run_times": ["relaxations in our DFT code, with steps from PET-MAD, with no result as it ran out of memory: 214 s on 8 vCPUs (AMD EPYC).", "one route's r²SCAN+rVV10 relaxations and elastic bands in our DFT code, with starts and steps from PET-MAD (96 atoms): 391 s on 16 vCPUs (AMD EPYC).", "r²SCAN+rVV10 single points in our DFT code, with a search for lower electronic states and Bader charges (96 atoms): 484 s on 8 vCPUs (AMD EPYC).", "the phases, bands and saddle relaxed again in r²SCAN, in our DFT code, with steps from PET-MAD (96 atoms): 363 s on 4 vCPUs (AMD EPYC).", "the phases, bands and saddle relaxed again in PBEsol, in our DFT code, with steps from PET-MAD (96 atoms): 162 s on 4 vCPUs (AMD EPYC).", "PBEsol single points in our DFT code, with a search for lower electronic states (96 atoms): 23 s on 8 vCPUs (AMD EPYC).", "the phases, bands and saddle relaxed again in LDA, in our DFT code, with steps from PET-MAD (96 atoms): 119 s on 4 vCPUs (AMD EPYC).", "LDA single points in our DFT code, with a search for lower electronic states (96 atoms): 18 s on 8 vCPUs (AMD EPYC).", "HSE06 single points in our DFT code, with a search for lower electronic states (96 atoms): 35 s on one H200."]}